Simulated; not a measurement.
{"formula": "C16H16", "space_group": "P2_1/c", "property": "orbital make-up of the electronic states", "method": {"name": "r²SCAN+rVV10, with Löwdin's projections of the states", "program": "our DFT code", "known_error": "In our tests on 61 crystals, our DFT code and VASP agreed within 0.05 eV on a centre and 1 point on a share nine times in ten, but another choice of orbitals often changes a share by 10 to 60% of itself, and typically moves a centre by 0.1 eV, or by 0.3 for an early metal's d and 0.7 for a metal's p."}, "notes": ["Our DFT code projects the states on free atoms' orbitals, made orthogonal by Löwdin's method, and our own script averages over energy, so counts and shares are approximate.", "A shell's centre is the mean energy of the middle 80% of its filled states, over all its element's atoms, and its marks are the means around their 10% and 90% points. Its count includes its share of the bonds, so a formally empty shell has one too.", "Energies are from the valence-band top, and states are counted down to −12 eV, or −17 for C 2p. A shell may have gaps between its marks, so its centre is a mean and needn't be a level. Weight in a distant band can pull a mark far out, and the centre too.", "The shares of the highest filled and the lowest empty state are means over any states that are degenerate with them. Those within 0.3 eV can differ, since a flatter band nearby can outweigh that state.", "The rest of the states lies in shells that aren't named, such as most elements' outer s, or in no orbital, as between the atoms.", "The remaining notes are on the crystal's structure and ground state.", "In a crystal of molecules, the gap in r²SCAN+rVV10 was typically 35 to 45% narrower than by G₀W₀ in our tests."], "caution": "The crystal's structure or ground state is in some doubt; see the notes after the results.", "structure": {"cell": {"a": 4.729, "b": 12.163, "c": 9.144, "beta": 94.18}, "sites": [["C", "4e", 0.0901, 0.2032, 0.4882], ["C", "4e", 0.0893, 0.6877, 0.8976], ["C", "4e", 0.0926, 0.0079, 0.4422], ["C", "4e", 0.1805, 0.5844, 0.8609], ["C", "4e", 0.1845, 0.1159, 0.4095], ["C", "4e", 0.3362, 0.0465, 0.1706], ["C", "4e", 0.3697, 0.5681, 0.7371], ["C", "4e", 0.3835, 0.1323, 0.2911], ["H", "4e", 0.1222, 0.0555, 0.1167], ["H", "4e", 0.1589, 0.2143, 0.9619], ["H", "4e", 0.1548, 0.7583, 0.8355], ["H", "4e", 0.325, 0.6321, 0.6545], ["H", "4e", 0.3603, 0.2155, 0.2473], ["H", "4e", 0.3976, 0.6251, 0.1611], ["H", "4e", 0.4084, 0.0792, 0.7212], ["H", "4e", 0.4868, 0.059, 0.087]], "relaxed_in": "r²SCAN+rVV10", "starting_structure": "a measured one from the Crystallography Open Database"}, "values": {"filled_shells": {"C 2p": {"electrons_per_atom": 3.1, "centre_eV": -5.74, "lower_mark_eV": -11.7, "upper_mark_eV": -2.1}, "H 1s": {"electrons_per_atom": 0.7, "centre_eV": -5.86, "lower_mark_eV": -10.5, "upper_mark_eV": -3.0}}, "shares_within_0.3_eV_of_the_valence_band_top_percent": {"C 2p": 94, "H 1s": 5, "the rest": 1}, "shares_within_0.3_eV_of_the_conduction_band_bottom_percent": {"C 2p": 89, "H 1s": 6, "the rest": 5}, "shares_of_the_highest_filled_state_percent": {"C 2p": 95, "H 1s": 5, "the rest": 1}, "shares_of_the_lowest_empty_state_percent": {"C 2p": 88, "H 1s": 6, "the rest": 6}}, "ground_state": {"method": "r²SCAN+rVV10", "program": "our DFT code", "energy_above_hull_meV_per_atom": 90, "magnetic_order": "none"}, "notes_on_the_results": {"notes": ["The remaining notes are on the crystal's structure and ground state.", "Its volume ends 7% smaller than in the measured structure from which it began. The calculation leaves out thermal and zero-point expansion.", "Another structure of this formula, one from the Materials Project in space group P-3m1, whose strongest bonds, judged by their lengths, form layers, lies 50 meV per atom below the crystal."]}, "run_times": {"this_property": ["Our DFT code, r²SCAN+rVV10 single point with density of states (64 atoms, 54 k-points, 360-point k-mesh for the density of states): 2.0 min on 16 vCPUs (Intel Xeon)."]}}